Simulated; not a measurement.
{"formula": "EuRu2Si2", "space_group": "I4/mmm", "property": "shifts of the vibrations at Γ with pressure", "method": {"name": "harmonic modes at Γ, from force constants by displacements in r²SCAN, in cells with 2% less and more volume, with the shape and atoms relaxed, in the same magnetic order", "program": "The DFT code, with our own scripts for the modes and their slopes", "known_error": "In our only test on a metal, Sb, the slope was nearly twice the measured one, while in 14 insulators without moments, half of 62 measured slopes, all under 10 cm⁻¹ per GPa, were met within 0.4."}, "notes": ["A Grüneisen parameter is −d ln ν/d ln V, and a slope is that times the frequency over the bulk modulus, both at zero pressure and 0 K.", "In our tests, two codes' Grüneisen parameters differed by up to 0.15 for lines above 170 cm⁻¹, and mostly by up to 0.4 for those from 90 to 150, and none under 90 was compared. For a line near 90 cm⁻¹ that pressure softens fast, they were −5.9 and −4.4.", "In our tests on 20 non-magnetic metals in r²SCAN, 1.5 times the k-points along each axis changed the highest line's Grüneisen parameter by 3% or less in 18, and by 10 and 14% in the other two.", "The k-points can move a metal's low modes far: in our tests a denser mesh raised one by half in one metal, and made a large imaginary one real in another.", "The remaining notes are on the crystal's structure and ground state.", "r²SCAN puts Eu's filled 4f levels too high, which narrows the gap of a compound of divalent Eu or closes it, and its volume can be 5% too small. It also binds trivalent Eu too weakly, by about 0.6 eV for each Eu atom beyond its usual error, in our test against measurement.", "r²SCAN can choose the wrong magnetic order in a metal."], "caution": "Some of these results are doubtful; see the notes after them.", "structure": {"cell": {"a": 4.206, "c": 9.829}, "sites": [["Eu", "2a", 0, 0, 0], ["Ru", "4d", 0, 0.5, 0.25], ["Si", "4e", 0, 0, 0.3604]], "relaxed_in": "r²SCAN", "starting_structure": "a calculated one from the Materials Project"}, "values": {"highest_mode_slope_cm-1_per_GPa": 2.7, "highest_mode_gruneisen_parameter": 0.72, "least_gruneisen_parameter_of_modes_from_50_cm-1": 0.63, "modes": [{"frequency_cm-1": 110, "symmetry": "Eu", "allowed_in": "infrared", "gruneisen_parameter": 2.1, "slope_cm-1_per_GPa": 2.1, "kinetic_energy_and_motion": "Eu 63%, Ru 32%"}, {"frequency_cm-1": 124, "symmetry": "A2u", "allowed_in": "infrared", "gruneisen_parameter": 2.2, "slope_cm-1_per_GPa": 2.5, "kinetic_energy_and_motion": "Eu 63%, Ru 30%"}, {"frequency_cm-1": 186, "symmetry": "B1g", "allowed_in": "Raman", "gruneisen_parameter": 1.05, "slope_cm-1_per_GPa": 1.8, "kinetic_energy_and_motion": "Ru 100%"}, {"frequency_cm-1": 200, "symmetry": "Eg", "allowed_in": "Raman", "gruneisen_parameter": 0.63, "slope_cm-1_per_GPa": 1.2, "kinetic_energy_and_motion": "Ru 81%, Si 19%"}, {"frequency_cm-1": 320, "symmetry": "A1g", "allowed_in": "Raman", "gruneisen_parameter": 2.52, "slope_cm-1_per_GPa": 7.5, "kinetic_energy_and_motion": "Si 100%"}, {"frequency_cm-1": 344, "symmetry": "A2u", "allowed_in": "infrared", "gruneisen_parameter": 0.68, "slope_cm-1_per_GPa": 2.2, "kinetic_energy_and_motion": "Si 79%, Ru 21%; stretches Ru–Si"}, {"frequency_cm-1": 382, "symmetry": "Eu", "allowed_in": "infrared", "gruneisen_parameter": 0.78, "slope_cm-1_per_GPa": 2.8, "kinetic_energy_and_motion": "Si 81%, Ru 19%; stretches Ru–Si"}, {"frequency_cm-1": 397, "symmetry": "Eg", "allowed_in": "Raman", "gruneisen_parameter": 0.72, "slope_cm-1_per_GPa": 2.7, "kinetic_energy_and_motion": "Si 81%, Ru 19%; stretches Ru–Si"}], "bulk_modulus_GPa": 107, "percent_change_of_axes_for_1_percent_of_volume": {"a": 0.21, "c": 0.58}}, "ground_state": {"method": "r²SCAN", "program": "dft", "energy_above_hull_meV_per_atom": 0, "magnetic_order": "ferromagnetic"}, "notes_on_the_results": {"notes": ["If it's really a metal, free electrons largely hide the infrared lines.", "A separate calculation of its harmonic spectrum, by frozen waves, found no imaginary mode at its own wavevectors."]}, "run_times": {"this_property": ["r²SCAN relaxation in a fixed cell, 7 runs (5 atoms, 1,125 k-points, spin-polarised): from 9 s (2 steps) to 18 s (3 steps) on 16 vCPUs (AMD EPYC), summing to 95 s.", "r²SCAN finite-difference Γ-point phonons with their ground state, 3 runs (5 atoms, 1,125 k-points, spin-polarised): 2.4 to 3.3 min each on 16 vCPUs (Intel Xeon), summing to 8.8 min.", "Together these used 2.8 vCPU-hours."]}}